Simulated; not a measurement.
{"formula": "Cd2PdBr8", "space_group": "C2/m", "property": "orbital make-up of the electronic states", "method": {"name": "r²SCAN+rVV10, with Löwdin's projections of the states", "program": "our DFT code", "known_error": "In our tests on 61 crystals, our DFT code and VASP agreed within 0.05 eV on a centre and 1 point on a share nine times in ten, but another choice of orbitals often changes a share by 10 to 60% of itself, and typically moves a centre by 0.1 eV, or by 0.3 for an early metal's d and 0.7 for a metal's p."}, "notes": ["Our DFT code projects the states on free atoms' orbitals, made orthogonal by Löwdin's method, and our own script averages over energy, so counts and shares are approximate.", "A shell's centre is the mean energy of the middle 80% of its filled states, over all its element's atoms, and its marks are the means around their 10% and 90% points. Its count includes its share of the bonds, so a formally empty shell has one too.", "In our tests against measurement (in arXiv:1505.05245 and arXiv:2007.11150), r²SCAN put the d states of Zn and Cd 1.6 to 3.2 eV too high.", "Energies are from the valence-band top, and states are counted down to −12 eV, or −17 for Cd 4d and Br 4p. A shell may have gaps between its marks, so its centre is a mean and needn't be a level. Weight in a distant band can pull a mark far out, and the centre too.", "The shares of the highest filled and the lowest empty state are means over any states that are degenerate with them. Those within 0.3 eV can differ, since a flatter band nearby can outweigh that state.", "The rest of the states lies in shells that aren't named, such as most elements' outer s, or in no orbital, as between the atoms. Most metals' empty p shells aren't projected on, so their neighbours' counts and shares take in part of that weight.", "These states are calculated without spin–orbit coupling, which would split Br 4p."], "caution": "The crystal's structure or ground state is in some doubt; see the notes after the results.", "values": {"filled_shells": {"Cd 4d": {"electrons_per_atom": 10.0, "centre_eV": -7.4, "lower_mark_eV": -7.5, "upper_mark_eV": -7.2}, "Pd 4d": {"electrons_per_atom": 8.6, "centre_eV": -3.5, "lower_mark_eV": -4.6, "upper_mark_eV": -1.2}, "Br 4p": {"electrons_per_atom": 5.4, "centre_eV": -1.72, "lower_mark_eV": -4.2, "upper_mark_eV": -0.4}}, "shares_within_0.3_eV_of_the_valence_band_top_percent": {"Br 4p": 97, "Pd 4d": 1, "Cd 4d": 1, "the rest": 1}, "shares_within_0.3_eV_of_the_conduction_band_bottom_percent": {"Br 4p": 67, "Pd 4d": 29, "the rest": 3}, "shares_of_the_highest_filled_state_percent": {"Br 4p": 98, "Cd 4d": 1, "the rest": 1}, "shares_of_the_lowest_empty_state_percent": {"Br 4p": 65, "Pd 4d": 31, "the rest": 4}}, "structure": {"cell": {"a": 13.833, "b": 7.104, "c": 6.739, "beta": 93.78}, "sites": [["Cd", "4i", 0.1542, 0, 0.4877], ["Pd", "2a", 0, 0, 0], ["Br", "4i", 0.1662, 0, 0.8767], ["Br", "4i", 0.3297, 0, 0.3909], ["Br", "8j", 0.0558, 0.2461, 0.2458]], "relaxed_in": "r²SCAN+rVV10", "starting_structure": "a calculated one from the Alexandria database"}, "ground_state": {"method": "r²SCAN+rVV10", "program": "our DFT code", "energy_above_hull_meV_per_atom": 74, "magnetic_order": "none"}, "notes_on_the_results": {"notes": ["The remaining notes are on the crystal's structure and ground state.", "In our tests on compounds of Rh, Ir, Pd, Pt or Au with oxygen or a halogen, so narrow a gap in r²SCAN+rVV10 was typically 45 to 65% narrower than HSE06's, which may itself be too wide."]}, "run_times": {"this_property": ["Our DFT code, r²SCAN+rVV10 single point with density of states (11 atoms, 4×4×4 k-mesh, 9×9×9 k-mesh for the density of states): 32 s on 16 vCPUs (Intel Xeon)."]}}